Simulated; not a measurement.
{"formula": "CaAgRhF6", "space_group": "P4_2nm", "property": "Pockels effect", "method": {"name": "r²SCAN perturbation theory for χ⁽²⁾, the Raman tensors, the Born charges and the vibrations at Γ, in a clamped cell at 0 K and at low optical frequency", "program": "The DFT code, with our own scripts for combining those by Veithen, Gonze and Ghosez's formula", "known_error": "In our tests on ten bulk crystals with gaps over 1.5 eV in r²SCAN, a main entry was typically 16% from the measured one and 0.6 to 1.3 times it, but three or four times off against films of AlN and GaN, and other entries were rougher."}, "notes": ["r is in Voigt's notation, with x, y and z along a, b and c. Symmetry gives the entries that aren't listed, and all change sign in the inverted crystal.", "Each largest value is over all polarisations of the light and directions of the field. The field's sense, which isn't given, is the one that makes r positive, and its parts' signs follow that.", "A field E changes the refractive index n by −n³rE/2.", "The remaining notes are on the crystal's structure and ground state.", "r²SCAN puts Cu's and Ag's filled d levels too high, so such a compound's gap is typically 1 to 2 eV too narrow, and can close."], "structure": {"cell": {"a": 5.111, "c": 10.268}, "sites": [["Ag", "2a", 0, 0, 0], ["Ca", "2a", 0, 0, 0.3274], ["Rh", "2a", 0, 0, 0.664], ["F", "4c", 0.1767, 0.1767, 0.5151], ["F", "4c", 0.1895, 0.1895, 0.805], ["F", "4c", 0.2251, 0.2251, 0.1721]], "relaxed_in": "r²SCAN", "starting_structure": "a calculated one from the Alexandria database"}, "values": {"largest_r_pm_per_V": 6.4, "largest_n3r_pm_per_V": 31.1, "largest_n3r_over_the_permittivity_along_the_field_pm_per_V": 5.27, "of_the_largest_r": {"light_polarised": "at θ = 58° from z, at any φ", "field": "at θ = 52° from z and at the light's φ", "electrons_part_pm_per_V": 6.35, "ions_part_pm_per_V": 0.05, "clamped_permittivity_along_the_field": 5.91, "vibrations_that_give_most": [{"frequency_cm-1": 358, "part_pm_per_V": 1.03, "kinetic_energy": "86% on F and 11% on Rh"}, {"frequency_cm-1": 483, "part_pm_per_V": -0.72, "kinetic_energy": "76% on F and 23% on Rh"}]}, "r_pm_per_V": {"r13": 5.87, "r51": 5.56, "r33": -0.81}, "electrons_parts_pm_per_V": {"r13": 5.66, "r51": 5.64, "r33": -0.85}, "ions_parts_pm_per_V": {"r13": 0.21, "r51": -0.08, "r33": 0.05}, "refractive_indices_for_light_polarised": {"across c": 1.694, "along c": 1.696}}, "ground_state": {"method": "r²SCAN", "program": "dft", "energy_above_hull_meV_per_atom": 38, "magnetic_order": "none"}, "notes_on_the_results": {"notes": ["The electrons' response keeps r²SCAN's own gap, which is about 2.2 eV on its k-mesh, though a mesh can miss the band edges. The cell is clamped, as above its acoustic resonances, so the part that a piezoelectric strain adds is left out.", "The product n³r is largest for about the same light and field as r.", "The ratio of n³r to the clamped permittivity along the field is largest for about the same light and field as r."]}, "run_times": {"this_property": ["r²SCAN DFPT Raman tensors and χ⁽²⁾ with their ground state (18 atoms, 75 k-points, further k-points of its own for the field's response): 2.6 min on 16 vCPUs (Intel Xeon).", "r²SCAN DFPT Γ-point phonons, permittivity and Born charges with their ground state (18 atoms, 64 k-points, further k-points of its own for the field's response): 53 s on 16 vCPUs (AMD EPYC).", "Together these used 57 vCPU-minutes."]}}